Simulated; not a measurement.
{"formula": "Cd5ZnO6", "space_group": "C2/m", "property": "surface energy and band edges", "of": {"face": "(1 3 1)", "termination": "Cd5ZnO6, with Cd5ZnO6 at 2.32 Å beneath it as cut"}, "method": {"name": "r²SCAN on a slab, with HSE06 for the band edges that are marked so", "program": "dft", "known_error": "In our tests on ten faces, ionisation energies were on average 0.4 eV off in HSE06 and 0.8 in r²SCAN, and up to 1.1 and 1.7 too low (MgO), and seven faces' affinities 0.3 and 0.4 eV off on average, and up to 0.9 and 1.2; the surface energy is untested."}, "notes": ["The cut breaks 15.5 Cd–O (2.30 to 2.41 Å) and 3.1 Zn–O (2.23 Å) bonds per nm², for the two new faces together.", "The slab is bare and stoichiometric. A learned potential (PET-OMat) chose its cut and starting positions, from which r²SCAN relaxed it, with its middle held. A reconstruction may have been missed.", "The remaining notes are on the crystal's structure and ground state.", "The gap of an oxide of Zn, Cd, In or tetravalent Sn in r²SCAN is often half the real one."], "structure": {"cell": {"a": 5.679, "b": 9.861, "c": 5.672, "beta": 109.41}, "sites": [["Cd", "2a", 0, 0, 0], ["Cd", "4g", 0, 0.334, 0], ["Cd", "4h", 0, 0.1668, 0.5], ["Zn", "2d", 0, 0.5, 0.5], ["O", "4i", 0.2675, 0, 0.7306], ["O", "8j", 0.2413, 0.3411, 0.7446]], "relaxed_in": "r²SCAN", "starting_structure": "a calculated one from the Alexandria database", "slab": {"atoms": 96, "thickness_A": 18.6, "surface_cell": {"a": 7.34, "b": 9.26, "gamma": 108.3}}}, "values": {"surface_energy_J_per_m2": 0.73, "ionisation_energy_eV": 4.94, "electron_affinity_eV": 4.74, "ionisation_energy_hse06_eV": 5.46, "electron_affinity_hse06_eV": 4.43, "gap_at_face_eV": 0.2, "tensile_surface_stress_averaged_over_directions_N_per_m": 2.4, "outer_atoms_move_out_from_slab_middle_A": {"O": 0.01, "Cd": 0.02, "Zn": -0.17}}, "ground_state": {"method": "r²SCAN", "program": "dft", "energy_above_hull_meV_per_atom": 43, "magnetic_order": "none"}, "run_times": {"this_property": ["The learned potential PET-OMat, first guess at the structure, which DFT may not use (12 atoms): 13 s on 4 vCPUs (AMD EPYC).", "The learned potential PET-OMat, screening and relaxations of candidate slabs, 3 runs (at most 128 atoms): from 75 s (1 face) to 8.2 min (17 faces) on 16 vCPUs (AMD EPYC), summing to 11 min.", "r²SCAN relaxation in a fixed cell (60 atoms, 9 k-points, cell with vacuum, 5 steps): 72 s on 16 vCPUs (Intel Xeon).", "r²SCAN relaxation in a fixed cell (60 atoms, 12 k-points, cell with vacuum, 5 steps): 3.1 min on 4 vCPUs (Intel Xeon Platinum 8488C).", "r²SCAN single point, 5 runs: from 19 s (12 atoms, 225 k-points) to 3.7 min (60 atoms, 15 k-points, cell with vacuum) on 4 vCPUs, summing to 6.2 min.", "r²SCAN relaxation in a fixed cell, 4 runs (cell with vacuum): from 33 s (36 atoms, 16 k-points, 5 steps) to 1.8 min (96 atoms, 12 k-points, 4 steps) on 16 vCPUs (AMD EPYC), summing to 4.2 min.", "r²SCAN single point, 7 runs (cell with vacuum): from 11 s (36 atoms, 9 k-points) to 1.7 min (96 atoms, 16 k-points) on 16 vCPUs (AMD EPYC), summing to 4.9 min.", "r²SCAN single point with band energies, 3 runs (cell with vacuum): from 73 s (60 atoms, 25 k-points, bands at 29 k-points) to 2.3 min (96 atoms, 15 k-points, bands at 14 k-points) on 16 vCPUs (AMD EPYC), summing to 5.5 min.", "r²SCAN single point with band energies (12 atoms, 5×5×5 k-mesh, bands at 1 k-point): 9 s on 4 vCPUs (AMD EPYC).", "HSE06 single point with band energies (12 atoms, 5×5×5 k-mesh, bands at 3 k-points): 27 s on 16 vCPUs (AMD EPYC).", "HSE06 single point with band energies (12 atoms, 5×5×5 k-mesh, bands at 1 k-point): 31 s on 16 vCPUs (AMD EPYC).", "HSE06 single point, 3 runs (cell with vacuum): from 47 s (36 atoms, 9 k-points) to 2.6 min (60 atoms, 6 k-points) on 16 vCPUs (AMD EPYC), summing to 5.8 min.", "Together these used 9.6 vCPU-hours.", "These runs were for 3 cuts of its faces together."]}}